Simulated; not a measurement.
{"formula": "MnFe2AlC", "space_group": "C2/m", "property": "altermagnetism and spin splitting", "method": {"name": "r²SCAN", "program": "dft", "known_error": "Its classing of a given order agreed with a second analysis for all 137 antiferromagnets in our tests, so it is as sure as the calculated order and structure."}, "notes": ["The remaining notes are on the crystal's structure and ground state.", "r²SCAN puts the magnetic metals Cr, Fe and Co too low in energy beside many of their compounds, so one that has been made can seem unstable, most of all where that element is among its competing phases.", "r²SCAN can give a metal moments that are too large, or that the real one lacks, and can choose the wrong order."], "caution": "The crystal's structure or ground state is in some doubt; see the notes after the results.", "structure": {"cell": {"a": 5.59, "b": 5.281, "c": 3.909, "beta": 92.58}, "sites": [["Mn", "2a", 0, 0, 0], ["Fe", "4f", 0.25, 0.25, 0.5], ["Al", "2b", 0, 0.5, 0], ["C", "2c", 0, 0, 0.5]], "relaxed_in": "r²SCAN", "starting_structure": "a calculated one from the Open Quantum Materials Database"}, "values": {"is_altermagnet": false, "largest_spin_moment_within_a_sphere_μB": 2.61}, "ground_state": {"method": "r²SCAN", "program": "dft", "energy_above_hull_meV_per_atom": 77, "magnetic_order": "antiferromagnetic"}, "notes_on_the_results": {"notes": ["In the calculated order, spins are parallel out to 2.70 Å, and opposed in all of the Fe–Mn pairs at 2.79 Å and in all of the Fe–Fe pairs at 2.80 Å. The real crystal's pattern can be another.", "It isn't an altermagnet, since a translation takes one spin's atoms to the other's, which makes the two spins' bands the same at every k-point. None of the orders that were searched is one.", "The remaining notes are on the crystal's structure and ground state.", "The crystal's relaxation began in space group P4/mmm with 5 atoms in the primitive cell, and didn't keep that symmetry.", "Against the structure on which the magnetic orders were first compared, the lowest one's relaxation strains the crystal by up to 5.1%."]}}